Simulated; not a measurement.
{"formula": "NaV(SO4)2", "space_group": "C2/m", "property": "relaxed structure and formation energy", "method": {"name": "r²SCAN+U (U = 1 eV on V)", "program": "dft", "known_error": "On oxides and halides with a U in our tests, it missed measured formation enthalpies by 0.03 eV per atom and volumes by 1% on average. Its competing phases and elements may have used any of our builds. Put on one zero, their energies agreed within 0.13 meV per atom in nine of ten, but about one magnetic run in fifty ended in another state."}, "notes": ["A learned potential took the relaxation's first steps, and DFT finished it. No distortion of lower symmetry was looked for, except any that an order of spins or orbitals brings, so the crystal may be unstable against one.", "The hull is built from a list of measured and predicted phases of these elements, in the same method. Most of those were relaxed by a learned potential and then loosely by DFT, which in a few left the potential's cell as it was.", "The energies of the metals with a U, and of O₂, F₂ and Cl₂, each have a shift that is fitted to measured formation enthalpies.", "A label such as O1 counts that element's sites, in the structure's order.", "Through its 6 O, Na shares edges with 2 V, and corners with 6 S. Through its 6 O, V shares edges with 2 Na, and corners with 6 S. Through its 4 O, S shares corners with 3 Na and 3 V.", "The formation energy is relative to bcc Na, V's fitted energy, orthorhombic S₈ and O₂'s fitted energy.", "Our list of phases has no other structure of this formula, so none was compared.", "Its gap is called direct or indirect in the zone of the magnetic cell, which is twice as large as the crystal's primitive cell and folds its bands.", "In our tests on oxides, the gap in r²SCAN with a U missed measured ones by 0.5 eV on average, and was about as often too wide as too narrow.", "r²SCAN+U can choose the wrong magnetic order, or give one to a crystal that really has none."], "caution": "Some of these results are doubtful; see the notes after them.", "values": {"formation_energy_eV_per_atom": -1.934, "energy_above_hull_meV_per_atom": 0, "band_gap_eV": 1.55, "gap_is_direct": false, "least_direct_gap_eV": 1.58, "density_g_per_cm3": 2.99, "volume_Å3_per_atom": 12.33, "magnetic_order": "antiferromagnetic", "kind_of_order_is_decided_in_this_method": false, "net_moment_μB_per_formula_unit": 0.0, "dimensions_of_bonding": 3, "is_polar": false, "nearest_neighbours_Å": {"S–O": 1.44, "V–O": 2.0, "Na–O": 2.38}, "neighbours": {"Na": "6 O (2 at 2.38 and 4 at 2.52 Å) [4 more O at 3.20 Å]", "V": "6 O (2 at 2.00 and 4 at 2.01 Å) [VO₆ octahedron, angles 87 to 93°]", "S": "4 O (1 at 1.44, 1 at 1.47 and 2 at 1.50 Å)", "O1": "1 S at 1.47 Å and 1 V at 2.00 Å (S–O–V 142°)", "O2": "1 S at 1.44 Å and 1 Na at 2.38 Å", "O3": "1 S at 1.50 Å, 1 V at 2.01 Å (S–O–V 133°) and 1 Na at 2.52 Å"}, "shortest_distances_of_other_pairs_Å": {"Na–V": 3.54}, "lowest_mixture_of_other_formulas": [{"formula": "Na3V(SO4)3", "space_group": "P-1", "share_of_atoms": 0.528, "formation_energy_eV_per_atom": -1.98, "structure_is_from": "the Materials Project"}, {"formula": "V2(SO4)3", "space_group": "P2_1/c", "share_of_atoms": 0.472, "formation_energy_eV_per_atom": -1.86, "structure_is_from": "the Materials Project"}], "energy_above_that_mixture_meV_per_atom": -11}, "measured": ["Measured at 293 K: a = 8.020 Å, b = 5.160 Å, c = 7.135 Å and β = 91.87° (Acta Chemica Scandinavica, 1991; COD 1559539). The relaxed volume is 0.3% larger. In the measured cell, the relaxed fractional coordinates put every atom within 0.06 Å of its measured place.", "Measured: volume 12.30 Å³/atom (293 K, diffraction)."], "structure": {"cell": {"a": 8.081, "b": 5.177, "c": 7.074, "beta": 90.33}, "sites": [["Na", "2a", 0, 0, 0], ["V", "2c", 0, 0, 0.5], ["S", "4i", 0.3588, 0, 0.7214], ["O", "4i", 0.2427, 0, 0.5603], ["O", "4i", 0.2816, 0, 0.9041], ["O", "8j", 0.0313, 0.2667, 0.2965]], "relaxed_in": "r²SCAN+U (U = 1 eV on V)", "before_relaxation": {"source": "a measured one from the Crystallography Open Database", "space_group": "C2/m", "cell": {"a": 8.02, "b": 5.16, "c": 7.135, "beta": 91.87}, "sites": [["Na", "2a", 0, 0, 0], ["V", "2c", 0, 0, 0.5], ["S", "4i", 0.3619, 0, 0.7216], ["O", "4i", 0.2401, 0, 0.5622], ["O", "4i", 0.2886, 0, 0.9021], ["O", "8j", 0.0306, 0.2666, 0.2974]]}}, "notes_on_the_results": {"notes": ["The lowest orders that were compared lie within 1 meV per magnetic atom of each other, so in this method the crystal would order only below about 10 K, if at all, unless other pairs of spins couple more strongly.", "The relaxed crystal is itself among the listed phases, and the Materials Project or the COD lists a sample in its space group.", "The magnetic order is undecided, since the lowest states are too close to rank with confidence.", "The gap depends on the order: in r²SCAN+U and on the same k-points, another state, with a net moment of 2.0 μB per formula unit, has a gap that is 0.36 eV narrower.", "Occupations of the d shells' natural orbitals, out of 1 for each spin, with U = 1 eV on V: V, majority 0.99 × 2, 0.23, 0.21, 0.13 and minority 0.20, 0.19, 0.10, 0.07, 0.05.", "The electrons with a U may settle in several states, and this is the lowest that a search found in this cell."]}, "run_times": {"relaxation_and_ground_state": ["r²SCAN+U single point, 10 runs: from 7 s (12 atoms, 48 k-points, light settings) to 14 s (24 atoms, 24 k-points, spin-polarised, light settings) on 4 vCPUs (AMD EPYC), summing to 1.8 min.", "r²SCAN+U single point, 7 runs (spin-polarised): from 7 s (24 atoms, 24 k-points, light settings) to 23 s (24 atoms, 144 k-points) on 16 vCPUs (AMD EPYC), summing to 83 s.", "r²SCAN+U search for the lowest filling of the orbitals, 2 runs (spin-polarised, light settings): 15 s (24 atoms, 12 k-points) and 25 s (12 atoms, 18 k-points) on 4 vCPUs (AMD EPYC).", "r²SCAN+U relaxation (12 atoms, 60 k-points, spin-polarised, 8 steps): 12 s on 16 vCPUs (Intel Xeon).", "r²SCAN+U single point with band energies, 2 runs (24 atoms, 144 k-points, spin-polarised): 20 s (bands at 29 k-points) and 47 s (bands at 156 k-points) on 16 vCPUs (AMD EPYC).", "Together these used 53 vCPU-minutes."]}}